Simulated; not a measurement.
{"material": "amorphous Si₅₃B₃₆Zr₁₁ oxide", "family": "silicate glasses and oxynitrides", "design": {"base": "Si", "second": "Zr", "second_percent": 11, "third": "B", "third_percent": 36, "fourth": null, "fourth_percent": 0, "nitrogen": 0}, "nominal_atomic_percent": {"B": 12.77, "O": 64.54, "Si": 18.79, "Zr": 3.9}, "method": "The learned potential PET-MAD-S 1.6 cooled 6 melts of about 97 atoms (starting temperature 4100 to 4500 K) at 110 to 120 K/ps, with its pressure corrected to DFT's, to 45% of their starting temperature, and then to 300 K in a few ps. r²SCAN+rVV10 then relaxed each glass's atoms and volume at 0 K. Springs kept the hot anions from pairing. So fast a quench leaves more disorder than a real glass has, and the composition may really crystallise or unmix. VASP then calculated the cells in r²SCAN+rVV10 at one k-point, without spin. A cell counts as relaxed if no force is over 0.15 eV/Å. A learned potential proposes how the ions follow a strain or a field, and directions in which it slides are pinned. That can leave one cell's modulus a fifth too high. The moduli are Voigt's averages, an upper bound. Neighbours are counted within 1.32 times the cation's usual distance to its three nearest anions, and their means are over the cations. The mean bond length averages each kind of bond's median. The formation energy is from the elements' crystals and molecules, whose runs had their own cutoff and k-meshes, with no correction. The electrons' responses are plain r²SCAN's. The spectrum is of independent electrons on a finer mesh, with the empty bands raised by HSE06's shift. Tauc's line is fitted where α is 30,000 to 100,000 per cm, and no gap is given where it ends well below the cells' lowest transitions. The index is at 633 nm, from ε∞ in a finite field, with that spectrum's dispersion.", "check_against_measurements": {"summary": "Against measurements on dense films and bulk glasses of oxides and oxynitrides, this method's mean error, and its root-mean-square error in a change, were: density 1% low and 5% (45 cases); Young's modulus 18% low and 21% (29 cases); index 1% high and 3% (34 cases); dielectric constant κ 3% low and 37% (76 cases); Tauc gap 13% low and 23% (31 cases, and 1 with no value). Over amorphous materials of all sorts, they were 1% high and 2% for 50 bond lengths, and 1% high and 13% for 53 coordination numbers. No formation energy or thermal conductivity was compared.", "properties": {"density": {"bar": "met", "least_change_taken_as_resolved": "12%"}, "Young's modulus": {"bar": "missed, with an error in a change of 21% (23% among films), against a bar of 11% and 64% for predicting no change", "least_change_taken_as_resolved": "26%"}, "refractive index": {"bar": "missed, with an error in a change of 4.1% among films, against a bar of 3.5% and 19% for predicting no change", "least_change_taken_as_resolved": "7%"}, "dielectric constant κ": {"bar": "missed, with an error in a change of 37% (45% among films), against a bar of 15% and 90% for predicting no change", "least_change_taken_as_resolved": "57%"}, "Tauc gap": {"bar": "missed, with an error in a change of 23%, against a bar of 9% and 39% for predicting no change", "least_change_taken_as_resolved": "26%"}, "mean bond length": {"bar": "missed, with an error in a change of 2.7% among films, against a bar of 2% and 22% for predicting no change", "least_change_taken_as_resolved": "4%"}, "mean coordination number": {"bar": "missed, with an error in a change of 13% (15% among films), against a bar of 10% and 69% for predicting no change", "least_change_taken_as_resolved": "17%"}}}, "density_g_per_cm3": {"mean": 2.482, "standard_error": 0.06, "cells": 6}, "youngs_modulus_gpa": {"mean": 53.354, "standard_error": 2.161, "cells": 6}, "refractive_index": {"mean": 1.552, "standard_error": 0.02, "cells": 4}, "static_dielectric_constant": {"mean": 4.781, "standard_error": 0.23, "cells": 4}, "tauc_gap_ev": {"mean": 6.033, "standard_error": 0.28, "cells": 4}, "mean_coordination": {"mean": 3.816, "standard_error": 0.021, "cells": 6}, "mean_bond_length_angstrom": {"mean": 1.613, "standard_error": 0.009, "cells": 6}, "formation_energy_ev_per_atom": {"mean": -2.886, "standard_error": 0.007, "cells": 6}, "reuss_lower_bound_on_youngs_modulus_gpa": 43.737, "neighbours": {"B": {"O": {"number": 3.041, "median_distance_angstrom": 1.368}}, "O": {"B": {"number": 0.597, "median_distance_angstrom": 1.368}, "Si": {"number": 1.17, "median_distance_angstrom": 1.619}, "Zr": {"number": 0.329, "median_distance_angstrom": 2.034}}, "Si": {"O": {"number": 4.009, "median_distance_angstrom": 1.619}}, "Zr": {"O": {"number": 5.391, "median_distance_angstrom": 2.034}}}, "spectrum": {"note": "Near and below the gap it includes the defect states that so fast a quench leaves.", "photon_energy_ev": [5.0, 5.5, 6.0, 6.5, 7.0, 7.5, 8.0, 8.5, 9.0], "epsilon_2": [0.0, 0.0, 0.002, 0.116, 0.326, 0.64, 0.839, 0.814, 1.031]}, "notes_on_the_results": {"remarks": ["HSE06's highest filled and lowest empty levels at Γ, which may be a defect's, lie 6.42, 5.91, 6.70, 6.14 eV apart in the cells. It puts the six levels on each side of the gap 1.24 eV further apart, on average, than r²SCAN does.", "Tauc's line is fitted to the cells' mean r²SCAN spectrum of independent electrons, raised by that much, where α is 30,000 to 100,000 cm⁻¹. α first reaches 10,000 cm⁻¹ at 6.45 eV and 100,000 cm⁻¹ at 7.25 eV.", "The cells' own indices are 1.602, 1.563, 1.522, 1.518, and those cells' mean density is 2.498 g/cm³."]}, "run_times": ["melt and quench on the learned potential PET-MAD-S 1.6 (with VASP's single points, to correct its pressure), 6 runs (96 to 101 atoms): 3,703 to 5,722 s each on 4 vCPUs (AMD EPYC, Intel Xeon).", "r²SCAN+rVV10 relaxation in VASP, 6 runs (96 to 101 atoms): 261 to 1,079 s each on 16 vCPUs (AMD EPYC, Intel Xeon).", "r²SCAN response to a field in VASP, 4 runs (96 to 101 atoms): 619 to 2,429 s each on 16 vCPUs (AMD EPYC, Intel Xeon).", "r²SCAN+rVV10 force constants in VASP, 4 runs (96 to 101 atoms): 506 to 676 s each on 16 vCPUs (AMD EPYC).", "r²SCAN+rVV10 elastic constants in VASP, 6 runs (96 to 101 atoms): 584 to 1,042 s each on 16 vCPUs (AMD EPYC, Intel Xeon).", "HSE06 levels in VASP, 4 runs (96 to 101 atoms): 96 to 168 s each on 16 vCPUs (AMD EPYC, Intel Xeon).", "r²SCAN optical spectrum in VASP, 4 runs (96 to 101 atoms): 348 to 851 s each on 16 vCPUs (AMD EPYC).", "r²SCAN response to a field in VASP (again, by damped steps, as the Born charges had missed their sum rule), 2 runs (96 to 101 atoms): 1,397 to 1,706 s each on 16 vCPUs (AMD EPYC, Intel Xeon)."]}